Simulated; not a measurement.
{"formula": "MnNbMoO6", "space_group": "P4_2nm", "property": "piezoelectric response", "method": {"name": "r²SCAN+U (U = 1.7 eV on Mn and 2.7 eV on Mo), from the Berry phases and stresses of strained cells, the Born charges and the vibrations at Γ, at 0 K, with those charges from Berry phases, and with the electronic permittivity in HSE06, in its magnetic order", "program": "dft", "known_error": "In our tests of r²SCAN on three crystals like wurtzite, d₃₃ was 2 to 20% from the measured one, and a soft crystal's coefficients, or those whose electrons' and atoms' parts largely cancel, can be much further off; none of those tests was on a magnet."}, "notes": ["Perturbation theory here doesn't take r²SCAN with spin, so the electronic permittivity, on which k² and g rest in part, is HSE06's. In our tests HSE06's electronic permittivity was 5% below the measured one in MnO, and 7 to 25% below PBEsol+U's in four oxides.", "The coefficients are the independent ones of one domain, in Voigt's notation, with x along a and y in the plane of a and b. e is for a held strain, and d for a free crystal. Both change sign in the inverted crystal.", "The remaining notes are on the crystal's structure and ground state.", "The gap in r²SCAN+U may be too narrow, but a U on Mo or W can also open a gap in a crystal that is really a metal.", "r²SCAN+U can choose the wrong magnetic order, or give one to a crystal that really has none."], "caution": "Some of these results are doubtful; see the notes after them.", "structure": {"cell": {"a": 4.697, "c": 9.436}, "sites": [["Mn", "2a", 0, 0, 0], ["Nb", "2a", 0, 0, 0.3413], ["Mo", "2a", 0, 0, 0.6666], ["O", "4c", 0.1898, 0.1898, 0.499], ["O", "4c", 0.2081, 0.2081, 0.8225], ["O", "4c", 0.215, 0.215, 0.1787]], "relaxed_in": "r²SCAN+U (U = 1.7 eV on Mn and 2.7 eV on Mo)", "starting_structure": "a calculated one from the Alexandria database"}, "values": {"largest_longitudinal_e_C_per_m2": 3.21, "largest_longitudinal_d_pC_per_N": 24.9, "largest_shear_d_pC_per_N": 64.6, "size_of_hydrostatic_d_pC_per_N": 0.2, "largest_longitudinal_g_mV_m_per_N": 24.3, "largest_thickness_coupling_k2_percent": 3.9, "largest_shear_thickness_coupling_k2_percent": 15.5, "largest_clamped_film_e31f_C_per_m2": 4.9, "largest_harvesting_figure_GPa": 22.3, "e_C_per_m2": {"e15": 4.16, "e31": -0.29, "e33": 0.59}, "d_pC_per_N": {"d15": 64.6, "d31": -2.0, "d33": 3.8}, "elastic_constants_GPa": {"C11": 245, "C12": 153, "C13": 134, "C33": 299, "C44": 64.4, "C66": 171}}, "ground_state": {"method": "r²SCAN+U", "program": "dft", "energy_above_hull_meV_per_atom": 52, "magnetic_order": "antiferromagnetic"}, "notes_on_the_results": {"notes": ["Those differ slightly, which adds to the error of any difference between the runs, and can by itself fail a check.", "The longitudinal e is largest in size along any direction 53° from c, at +3.21 C/m². Of that, +0.12 comes from the electrons with the atoms held, and +3.09 from the atoms' shifts, to which the vibration at 43 cm⁻¹ (65% Nb and 25% Mo, by kinetic energy) gives +2.96.", "A plate's most nearly longitudinal thickness vibration has a coupling k² of up to 3.9%, with the plate's normal along (x, y, z) = (0.76, 0.00, 0.65). Along it, the static permittivity with the cell held is 110, and the stiffness against stretching is 264 GPa. A shear thickness vibration's k² is up to 15.5%, with the normal along any direction normal to c. Its motion is along (x, y, z) = (0.00, 0.00, 1.00) if the normal lies along x, with an e of 4.16 C/m² in size and a stiffness at zero field of 64.4 GPa. The static permittivity along that normal is 166.", "In a film that its substrate holds in the plane, the transverse coefficient e₃₁,f, which is the charge on its faces for a stretch in the plane, is up to 4.90 C/m² in size, with the film's normal along any direction 57° from c. With that normal, e₃₁,f is −4.90 C/m² for a stretch along (x, y, z) = (−0.55, 0.00, 0.83) if the normal lies between x and z, against −1.66 for one across that. Of the −4.90, −0.11 comes from the electrons with the atoms held, and −4.79 from the atoms' shifts, to which the vibration at 43 cm⁻¹ (65% Nb and 25% Mo, by kinetic energy) gives −4.68. The harvesting figure e₃₁,f²/ε is up to 22.3 GPa, with the normal along (x, y, z) = (0.51, 0.51, 0.69), where e₃₁,f is 4.59 C/m² in size and the film's relative permittivity is 107.", "In size, the largest longitudinal d is 24.9 pC/N, along any direction 53° from c. The largest voltage coefficient g of a plate with electrodes on its faces, which is d over the free crystal's permittivity, both along its normal, is 24.3 mV m/N, along any direction 35° from c. The largest shear coefficient of any cut is 64.6 pC/N in size, with the field along any direction normal to c, and the shear in a plane that contains the field. The hydrostatic coefficient, which is the polarisation that an equal pressure on all sides gives, is 0.2 pC/N in size. For a field along the polar axis, in whichever sense gives the larger result, the least of the three principal strain coefficients is −2.0 pC/N.", "For comparison, the crystal was relaxed again and calculated wholly in PBEsol, with a U of 3.9 eV on Mn and 4.38 eV on Mo. Its volume there is 0.1% smaller. Its gap on the k-mesh is then 1.21 eV. That gives a largest longitudinal e of 0.78 C/m² and d of 6.5 pC/N. That relaxation, and any run in PBEsol with phonons or Berry phases, count in this record's times, but not in its values."]}, "run_times": {"this_property": ["r²SCAN+U finite-difference Γ-point phonons with their ground state (36 atoms, 75 k-points, spin-polarised): 22 min on 16 vCPUs (Intel Xeon).", "r²SCAN+U single point with Berry-phase polarisation, 27 runs (36 atoms, spin-polarised): from 22 s (5×5×5 k-mesh) to 7.8 min (6×6×6 k-mesh) on 16 vCPUs, summing to 87 min.", "HSE06 single point (36 atoms, 32 k-points, spin-polarised): 11 min on 16 vCPUs (Intel Xeon).", "HSE06 DFPT permittivity and Born charges with their ground state (36 atoms, 32 k-points, further k-points of its own for the field's response, spin-polarised): 21 min on 32 vCPUs (Intel Xeon).", "r²SCAN+U finite-difference Γ-point phonons with their ground state (36 atoms, 243 k-points, spin-polarised): 94 min on 16 vCPUs (AMD EPYC).", "PBEsol+U single point, 2 runs (36 atoms, 32 k-points, spin-polarised): 21 to 23 s each on 4 vCPUs (AMD EPYC).", "PBEsol+U single point (36 atoms, 100 k-points, spin-polarised): 18 s on 16 vCPUs (AMD EPYC).", "PBEsol+U search for the lowest filling of the orbitals (36 atoms, 9 k-points, spin-polarised, light settings): 86 s on 4 vCPUs (AMD EPYC).", "PBEsol+U relaxation (36 atoms, 32 k-points, spin-polarised, 8 steps): 23 s on 16 vCPUs (AMD EPYC).", "PBEsol+U single point with band energies, 3 runs (36 atoms, 100 k-points, spin-polarised): from 30 s (bands at 20 k-points) to 39 s (bands at 41 k-points) on 16 vCPUs (AMD EPYC), summing to 1.7 min.", "PBEsol+U DFPT Γ-point phonons, permittivity and Born charges with their ground state (36 atoms, 75 k-points, further k-points of its own for the field's response, spin-polarised): 11 min on 16 vCPUs (Intel Xeon).", "PBEsol+U single point with Berry-phase polarisation, 5 runs (36 atoms, 5×5×5 k-mesh, spin-polarised): 23 s to 1.7 min each on 16 vCPUs, summing to 4.8 min.", "Together these used 73 vCPU-hours."]}}